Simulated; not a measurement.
{"fragment": "H2O", "formula": "H2O", "covered_by": "Me-amd*, 5 in the cell, or 3.1 a nm²", "abbreviations": {"Me-amd": "N,N'-dimethylacetamidinate, C4H9N2"}, "face": "Ru(0001)", "about": "Part of a network of reactions for the thermal atomic layer deposition of Ru on itself. The slab was cut from the crystal at rev-vdW-DF2's lattice (a = 2.711, c = 4.276 Å), and is 6.4 Å thick, with its lowest 50% of atoms held. In rev-vdW-DF2's tests of this slab with Cl, CO and an adatom, a finer k-mesh than the energies' moved an energy of adsorption by up to 0.01 eV (0.5%), a wider cell (where the site was the same) by 0.01 eV (0.6%), and more held layers by 0.07 eV (3.3%), where the percentages are of those energies' mean size.", "method": "Plane-wave PAW DFT in our DFT code. rev-vdW-DF2 made the structures and vibrations, from starts that learned potentials proposed, and r²SCAN+rVV10, optB88-vdW and RPBE are single points on those structures. optB88-vdW is close kin to rev-vdW-DF2, so their agreement shows little. RPBE has no dispersion, so it binds large fragments too weakly, to the slab and to each other. A star marks what is adsorbed. Energies are electronic, with no zero-point energy unless they say so. PET-MAD ran with D3 dispersion. The slab is Ru100, with its lowest 50 atoms held, in a cell of 1.59 nm² by 25 Å, with a dipole correction. Its k-mesh is 2×2 shifted for structures and 3×3 shifted for energies, which are extrapolated from a Gaussian smearing of 0.2 eV. Each energy had a search for lower electronic states. rev-vdW-DF2's also tested for a magnet, and the other methods have spin only where it found one. In a bond or a structure the slab's atoms are marked (s) and the layer's (l), and z is from the slab's highest atom under the layer alone. Atoms count as bonded within 1.22 times the sum of their covalent radii plus 0.1 Å, and hollows of different stacking aren't told apart. Wavenumbers are with the slab held still, so by the reduced mass the stretch of a bond to one of its atoms is too low, by up to about half where that atom is much the lighter. The layer is held still too, so the stretch of a heavy atom's bond to one of its light atoms can be several times too low. The layer's copies are spectators, and whatever the equation names is added to them. Every structure has that same count, which stay whole on the slab but are arranged anew, and its energy is taken against the layer alone, as its own search arranged it, which needn't be the lowest way. What is added can squeeze the spectators into the rest of a small cell, which can cost more than on a wide face at this coverage. Only a metal atom that is added, bare or in a complex, may bond to spectators, and not if one of its ligands is their like. Any other bond to one counts as another species, and so as another step. Whether such a layer would form, or last at a process's temperature, isn't tested here.", "the_layer_alone_in_rev-vdW-DF2": {"copies_by_their_bonds": {"N to 1 Ru (×2)": 3, "N to 1 Ru; N to 2 Ru": 2}}, "known_errors": ["Against 9 binding energies of H, O and small molecules on Ru, Rh and Ir, derived from measurements, the mean absolute error was 0.33 eV (29% of the mean size) in rev-vdW-DF2, 0.49 (43%) in r²SCAN+rVV10, 0.33 (29%) in optB88-vdW and 0.29 (25%) in RPBE. In rev-vdW-DF2, all of them were too strong. RPBE's error is mostly that of NH₃ and two alkanes, which it binds too weakly or not at all. In rev-vdW-DF2, 7 differences between them of over 0.2 eV (0.61 on average) were 25% off, and 100% had the right sign. So rev-vdW-DF2 missed our pass mark (0.2 eV and 25%, with differences under 50% off and 85% right in sign). Trends between faces are barely tested. No measured case had a halogen, a precursor or a large ligand, or was on Mo or a compound.", "That check is of clean faces. Among spectators only two values were checked, water's binding among O on Ru and CO's barrier to burning among O on Rh (with 0.44 of a layer, against the measured 0.5), and the mean absolute error was 0.18 eV (20% of the mean size) in rev-vdW-DF2, 0.33 (37%) in r²SCAN+rVV10, 0.18 (21%) in optB88-vdW and 0.27 (30%) in RPBE. These are too few for a pass.", "A lower arrangement may exist. A fragment that is no step's reactant has seldom had such a start.", "Of 161 random states and tops on covered faces, a search twice as long from another seed found one lower by over 0.1 eV for 29 (18%), by 1.12 eV at most, and only a higher one for 25. It found one for 1 of the 2 that had none.", "In 14 random cases with no spin in the narrower cells, VASP's r²SCAN+rVV10 gave the saddles' heights over their two ends within 0.008 eV of this program's on average (1.0% of their mean size), and 0.04 eV at worst."], "search": "The learned potential PET-MAD relaxed 69 starts, and then 32 changes to the lowest. Some were set aside, as it bonded to a spectator (1 start). Another learned potential relaxed the lowest again. DFT relaxed 4 of the proposed structures.", "reaction": "H2O(g) → H2O*", "its_energy_eV": {"covered": {"rev-vdW-DF2": -0.45, "r²SCAN+rVV10": -0.56, "optB88-vdW": -0.5, "RPBE": 0.07, "range": "0.63 eV, 159% of their mean size (0.11 eV without RPBE)", "signs": "differ, but only by RPBE's"}, "clean": {"rev-vdW-DF2": -0.61, "r²SCAN+rVV10": -0.74, "optB88-vdW": -0.61, "RPBE": -0.17}}, "rise_from_the_clean_face_eV": {"rev-vdW-DF2": 0.16, "r²SCAN+rVV10": 0.18, "optB88-vdW": 0.11, "RPBE": 0.24, "range": "0.13 eV, 75% of their mean size (0.07 eV without RPBE)", "signs": "agree"}, "in_rev-vdW-DF2": {"bonded": "O to 1 Ru", "bonded_on_the_clean_face": "O to 1 Ru", "bonds_to_the_slab_Å": {"O1–Ru(s)": [2.38]}, "own_bonds_Å": {"O1–H2": 0.99, "O1–H3": 1.0}, "bader_charge_e": -0.04, "bader_charges_e": {"O1": -1.13, "H2": 0.52, "H3": 0.57}, "work_function_eV": {"the_layer_alone": 2.63, "with_it": 2.61}, "wavenumbers_cm-1": "138 180 242 502 571 764 1551 3135 3244", "to_the_nearest_spectators_Å": ["H3–N(l) 1.81", "H2–H(l) 2.34", "O1–N(l) 2.91"], "structure_Å": "O1 0.00 0.00 2.28; H2 0.29 -0.90 1.97; H3 -1.00 -0.05 2.21; Ru(s) 0.10 0.43 -0.07; N(l) -2.76 0.35 2.13; H(l) -0.02 -2.79 3.33; N(l) 2.87 0.36 2.03"}, "notes": ["Some of the clean face's values are from a cell of another width."], "run_times": ["a search for a fragment's layers with the learned potential PET-MAD (220 atoms): 5,787 s on 16 vCPUs (AMD EPYC).", "anneals by molecular dynamics, and relaxations with a learned potential, and not DFT (175 atoms): 136 s on one shared H100.", "relaxations with a learned potential, and not DFT, 2 runs (175 to 178 atoms): 2 to 3 s each on one shared H100.", "rev-vdW-DF2 relaxation of a slab in our DFT code, 8 runs (175 to 178 atoms): 212 to 1,082 s each on 16 vCPUs (AMD EPYC, Intel Xeon).", "rev-vdW-DF2 single point on a slab in our DFT code, with a search for lower electronic states, 4 runs (175 to 178 atoms): 58 to 2,504 s each on 16 vCPUs (AMD EPYC, Intel Xeon).", "a search for a fragment's poses with the learned potential PET-MAD (103 atoms): 114 s on 16 vCPUs (AMD EPYC).", "a search for a fragment's poses among spectators with the learned potential PET-MAD (178 atoms): 929 s on 16 vCPUs (Intel Xeon).", "r²SCAN+rVV10 single point on a slab in our DFT code, with a search for lower electronic states, 2 runs (175 to 178 atoms): 311 to 577 s each on 16 vCPUs (AMD EPYC, Intel Xeon).", "optB88-vdW single point on a slab in our DFT code, with a search for lower electronic states, 2 runs (175 to 178 atoms): 117 to 372 s each on 16 vCPUs (AMD EPYC, Intel Xeon).", "RPBE single point on a slab in our DFT code, with a search for lower electronic states, 2 runs (175 to 178 atoms): 86 to 198 s each on 16 vCPUs (AMD EPYC, Intel Xeon).", "rev-vdW-DF2 force constants of an adsorbate by finite differences in our DFT code (178 atoms): 2,371 s on 16 vCPUs (Intel Xeon)."]}